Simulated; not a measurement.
{"formula": "Ti5SnSi2", "space_group": "I4/mcm", "property": "magnetic ground state among collinear orders", "method": {"name": "r²SCAN", "program": "dft", "known_error": "On metals with no moment on V to Ni or in an f shell in our tests, it told rightly whether a magnet has a net moment or is an antiferromagnet in 4 of 7, gave moments to 7 of 18 that have no magnetic order, and made weak magnets' moments several times too large. Its competing phases and elements may have used any of our builds. Put on one zero, their energies agreed within 0.13 meV per atom in nine of ten, but about one magnetic run in fifty ended in another state."}, "notes": ["The moments are spins alone, and a site's is that within a sphere whose radius is about 0.4 of its atom's shortest bond.", "A label such as Ti2 counts that element's sites, in the structure's order.", "The values with spin–orbit coupling rest on a further run, with no atom moved and the spins started along c. All the others leave it out.", "r²SCAN can give a metal moments that are too large, or that the real one lacks, and can choose the wrong order."], "caution": "Some of these results are doubtful; see the notes after them.", "values": {"magnetic_order": "antiferromagnetic", "kind_of_order_is_decided_in_this_method": true, "net_moment_μB_per_formula_unit": 0.0, "site_moments_μB": {"Ti2": [0.51, -0.51]}, "with_spin_orbit": {"sizes_of_spin_moments_μB": {"Ti": {"from": 0.0, "to": 0.51}}}, "without_it_on_the_same_k_points": {"sizes_of_spin_moments_μB": {"Ti": {"from": 0.0, "to": 0.51}}}, "list_of_orders": [{"order": "the ground state's order (spins opposed in none of the Ti2–Ti2 pairs at 3.08 Å, all at 3.37 Å and all at 3.40 Å)", "energy_meV_per_magnetic_atom": -15.5}, {"order": "spins opposed in all of the Ti2–Ti2 pairs at 3.08 Å, half at 3.37 Å and none at 3.40 Å (0.3 μB on only 4/5 of the Ti)", "energy_meV_per_magnetic_atom": -2.0}, {"order": "parallel spins (0.2 to 0.4 μB on only 3/5 of the Ti)", "energy_meV_per_magnetic_atom": -0.4}, {"order": "parallel spins (0.2 μB on only 4/5 of the Ti)", "energy_meV_per_magnetic_atom": 0}]}, "structure": {"cell": {"a": 6.682, "c": 11.927}, "sites": [["Ti", "4c", 0, 0, 0], ["Ti", "16l", 0.1639, 0.6639, 0.1427], ["Sn", "4a", 0, 0, 0.25], ["Si", "8h", 0.3696, 0.8696, 0]], "relaxed_in": "r²SCAN", "starting_structure": "a calculated one from the Alexandria database"}, "ground_state": {"method": "r²SCAN", "program": "dft", "energy_above_hull_meV_per_atom": 34}, "notes_on_the_results": {"notes": ["By their coarse meshes of k-points, the list's energies can be several meV off.", "Spins are parallel out to 3.10 Å, and opposed in all of the Ti2–Ti2 pairs at 3.37 Å and in all at 3.41 Å.", "This is the lowest state found from 29 collinear starts. The list's distances and energies, per magnetic atom, are from rougher runs with fewer k-points, on the structure relaxed from parallel spins. With the two compared states relaxed and with the full k-points, this state lies 15.7 meV per magnetic atom below the state that is the list's zero. The list leaves out further states, from 0.0 up. The atoms that count as magnetic here are 4/5 of the Ti."]}}